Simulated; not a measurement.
{"formula": "InAl7N8", "space_group": "Cm", "property": "a dopant's or impurity's charge states, levels and formation energy", "of": {"defect": "Gd on Al's site", "site": ["Al", "2a", 0.0872, 0, 0.6678]}, "series": ["Guests on Al's site in InAl7N8 (Cm)", "Gd on Al's site in different crystals"], "results": {"r²SCAN": {"method": {"name": "r²SCAN supercell at one k-point, searched from several starting structures in PBEsol, corrected for its size, and set against HSE06's band edges, with the energies of the states that are stable or nearly so from a larger supercell of 128 atoms, with the 4f electrons of Gd held in the core, as many as Gd³⁺ has", "program": "VASP 6.6.1 for the supercells and the alignment of the band edges, and our DFT code for the host's permittivities, gap in HSE06 and competing phases, with our own scripts for the search, the relaxations and the size correction", "known_error": "As it's run here, against 16 measured levels of s and p elements on a site (12 in Si or Ge), this method was 0.09 eV off on average, or 7% of the gap (34% at worst), where guessing mid-gap is 31% off. That passed our mark. It gave no value for 2 more. The tests of the method as it's run here weren't blind: the calculation, and our rules for which values count, were refined after results on those cases had been seen, though nothing was fitted to them. Any level at which the 4f shell of Gd gains or loses an electron is missing, and so is any charge that needs one. Localised holes have come out as much as 0.8 eV too deep, which for Zn in Ga₂O₃ was 108% of the measured depth. Formation energies were checked only for 8 interstitial 3d metals in Si, and were 0.43 eV (16%) from measured ones on average, and mostly too low.", "formation_energies": "They are VASP's, all raised by 0.15 eV, which is our DFT code's difference from it on single points at a charge of 0, each with its own elements. That is because VASP's PAW files here are lighter."}, "values": {"host_band_gap_in_HSE06_eV": 4.53, "stable_charges": [1, 0], "transition_levels": [{"charges": "+1/0", "rests_on": "the carrier's orbital in the distorted cell without it, which avoids self-interaction", "above_valence_band_eV": 0.33, "below_conduction_band_eV": 4.2, "kind": "hole localised at the defect"}], "formation_energy_with_fermi_level_at_valence_band_top_eV": {"+1": 1.35, "0": 1.68, "-1": 6.99}, "formation_energy_with_fermi_level_in_mid_gap_eV": 1.68, "growth_for_these_energies": {"chemical_potentials_from_elements_at_0_K_eV": {"Gd": -3.45, "Al": -3.06}, "in_equilibrium_with": ["the phases into which the crystal would decompose, in its place", "elemental In", "solid InN from the Materials Project", "solid AlN from the Materials Project", "solid GdN from the Materials Project"]}, "unpaired_electrons_outside_4f_shells": {"+1": 1, "0": 0}}, "bader_charges": {"method": "Bader's partition of r²SCAN's density in our DFT code, on VASP's structures and spins, in units of e. They are usually much smaller than formal charges.", "by_the_cell's_charge": {"0": {"guest": 1.87, "atom_that_it_replaces": 2.49, "nearest_neighbours": [{"element": "N", "count": 4, "mean_charge": -2.28, "in_the_perfect_crystal": -2.44}]}}}, "second_code": {"method": "Our DFT code repeated the stable states in r²SCAN as single points on VASP's structures and spins, with its own PAW files and its own energies of the elements. It then searched each for a lower electronic state, with the spin free and the atoms held. The structures, the band edges, any change in a larger supercell and any hydrogen-like estimate are taken from the first calculation, so those aren't checked. For a localised carrier only the closed shell at its structure was repeated, since its energy is taken from that.", "levels_above_valence_band": {"(+1/0)": {"VASP_eV": 0.33, "dft_eV": 0.32, "difference_as_percent_of_the_gap": -0.3}}, "formation_energy_from_the_elements_in_mid_gap": {"VASP_eV": 1.14, "dft_eV": 1.29, "difference_as_percent": 13.1}, "search_by_charge": {"0": "It found no state more than 0.05 eV lower."}}}, "HSE06": {"method": {"name": "HSE06 supercell at one k-point, with the atoms relaxed from where r²SCAN left them after a search in PBEsol, and corrected for its size, with r²SCAN's changes of energy in a larger supercell of 128 atoms, with the 4f electrons of Gd held in the core, as many as Gd³⁺ has", "program": "Our DFT code, after the semilocal runs in VASP 6.6.1, with our own scripts for the search, the relaxations and the size correction", "known_error": "As it's run here, against 18 measured levels of s and p elements on a site (13 in Si or Ge), this method was 0.08 eV off on average, or 9% of the gap (36% at worst), and mostly too high, where guessing mid-gap is 32% off. That passed our mark. The tests of the method as it's run here weren't blind: the calculation, and our rules for which values count, were refined after results on those cases had been seen, though nothing was fitted to them. Any level at which the 4f shell of Gd gains or loses an electron is missing, and so is any charge that needs one. It usually binds a localised hole less deeply than the study in r²SCAN does."}, "values": {"stable_charges": null, "transition_levels": null}}, "DD-RSH-CAM": {"method": {"name": "DD-RSH-CAM supercell at one k-point, with the atoms relaxed from where r²SCAN left them after a search in PBEsol, and corrected for its size, with r²SCAN's changes of energy in a larger supercell of 128 atoms, with the 4f electrons of Gd held in the core, as many as Gd³⁺ has", "program": "Our DFT code, after the semilocal runs in VASP 6.6.1, with our own scripts for the search, the relaxations and the size correction", "known_error": "As it's run here, against 16 measured levels of s and p elements on a site (13 in Si or Ge), this method was 0.10 eV off on average, or 10% of the gap (42% at worst), and mostly too high, where guessing mid-gap is 31% off. That passed our mark. It gave no value for 2 more. The tests of the method as it's run here weren't blind: the calculation, and our rules for which values count, were refined after results on those cases had been seen, though nothing was fitted to them. Any level at which the 4f shell of Gd gains or loses an electron is missing, and so is any charge that needs one. Localised holes have come out over 1 eV too deep, which for Li in MgO is over 150% of the measured depth."}, "values": {"host_band_gap_eV": 5.22, "stable_charges": [1, 0], "transition_levels": [{"charges": "+1/0", "above_valence_band_eV": 0.62, "below_conduction_band_eV": 4.59}]}}}, "formation_energy_from_the_elements_in_mid_gap": {"about": "The guest comes from its element at 0 K, and any atom that it replaces returns to its own, so no compound limits their chemical potentials. The Fermi level is in the middle of HSE06's gap, and each method has its own lowest charge there. The elements have r²SCAN's structures and magnetic orders in each method, but for weak moments and moves worth under 0.05 eV, and any change that r²SCAN found in a larger supercell is added in each. Unless it's noted otherwise, the r²SCAN and rev-vdW-DF2 values are VASP's, shifted by our DFT code's difference from it on single points in r²SCAN. The HSE06 value comes from the same code and supercells as its levels, with no dispersion forces. The rev-vdW-DF2 value comes from single points in VASP on r²SCAN's structures and spins, at each charge within 0.5 eV of the lowest in r²SCAN. HSE06's and rev-vdW-DF2's formation energies haven't been checked against measurements. The 4f electrons of Gd are held in the core, in the metal too, which may move all these values alike by some tenths of an eV.", "r²SCAN": {"program": "VASP, shifted towards our DFT code", "charge": 0, "energy_eV": 1.29}, "HSE06": {"no_value": "It isn't settled in this method."}, "rev-vdW-DF2": {"program": "VASP, shifted towards our DFT code", "charge": 0, "energy_eV": 1.5}, "agreement": {"on_the_sign": "they agree", "spread_eV": 0.21, "spread_as_percent_of_the_mean_size": 15}}, "explaining_quantities": {"about": "These are for the first supercell, and the charges that came out stable, except those whose energy is only an estimate. Each functional relaxes from the last one's structure, and stops once it's predicted to gain under 8 meV more (16 in r²SCAN, after its first step), so distances may be a few hundredths of an Å off its own minimum, or still the last one's. One k-point can split bonds that should be equal, by as much as 6% for a soft centre in a narrow gap, and so a splitting of that size doesn't show a real distortion. A guest's move off its site may be false too. Orbitals are Kohn–Sham ones at the supercell's one k-point, which misses the band edges, and count from that functional's own valence-band top with no correction for the cell's charge, so they aren't transition levels. The nearest atoms needn't all be bonded.", "host_band_edges_on_r²SCAN's_structure_with_the_mean_potentials_aligned": {"r²SCAN": {"valence_band_top_eV": 0.0, "conduction_band_bottom_eV": 3.81}, "HSE06": {"valence_band_top_eV": -0.63, "conduction_band_bottom_eV": 3.9}}, "host_static_permittivity_in_r²SCAN_principal_values": [8.3, 8.3, 9.5], "r²SCAN": {"moments_and_shares": "within VASP's atomic spheres", "nearest_atoms_of_the_replaced_atom_Å": {"N": [1.89, 1.92, 1.92, 1.92]}, "by_charge": {"+1": {"nearest_atoms_Å": {"N": [2.2, 2.2, 2.24, 2.24]}, "guest_off_its_site_Å": 0.1, "largest_move_of_a_host_atom_Å": 0.44, "percent_of_the_trapped_carrier_on_the_guest": 15}, "0": {"nearest_atoms_Å": {"N": [2.2, 2.22, 2.22, 2.25]}, "guest_off_its_site_Å": 0.04, "largest_move_of_a_host_atom_Å": 0.32, "the_cell's_moment_μB": 0, "highest_filled_orbital": {"eV": -0.12, "percent_on_the_guest": 8}, "lowest_empty_orbital": {"eV": 4.67, "percent_on_the_guest": 3}}}}, "HSE06": {"moments_and_shares": "Hirshfeld's and Voronoi's, in our DFT code", "nearest_atoms_of_the_replaced_atom_Å": {"N": [1.89, 1.92, 1.92, 1.92]}, "by_charge": {"0": {"is_settled": false, "nearest_atoms_Å": {"N": [2.19, 2.22, 2.22, 2.25]}, "guest_off_its_site_Å": 0.04, "largest_move_of_a_host_atom_Å": 0.32, "the_cell's_moment_μB": 0, "highest_filled_orbital": {"eV": -0.14, "percent_on_the_guest": 2}, "lowest_empty_orbital": {"eV": 5.44, "percent_on_the_guest": 2}}}}, "DD-RSH-CAM": {"moments_and_shares": "Hirshfeld's and Voronoi's, in our DFT code", "nearest_atoms_of_the_replaced_atom_Å": {"N": [1.89, 1.92, 1.92, 1.92]}, "by_charge": {"+1": {"nearest_atoms_Å": {"N": [2.19, 2.2, 2.25, 2.27]}, "guest_off_its_site_Å": 0.1, "largest_move_of_a_host_atom_Å": 0.46, "the_cell's_moment_μB": 1, "moment_on_the_guest_μB": 0.06, "highest_filled_orbital": {"eV": -0.19, "percent_on_the_guest": 0}, "lowest_empty_orbital": {"eV": 1.96, "percent_on_the_guest": 7}}, "0": {"nearest_atoms_Å": {"N": [2.2, 2.22, 2.23, 2.26]}, "guest_off_its_site_Å": 0.04, "largest_move_of_a_host_atom_Å": 0.33, "the_cell's_moment_μB": 0, "highest_filled_orbital": {"eV": -0.15, "percent_on_the_guest": 2}, "lowest_empty_orbital": {"eV": 6.21, "percent_on_the_guest": 2}}}}}, "structure": {"host": {"relaxed_in": "r²SCAN", "relaxed_by": "our DFT code", "cell": {"a": 10.17, "b": 6.315, "c": 7.464, "beta": 132.77}, "sites": [["In", "2a", 0, 0, 0], ["Al", "2a", 0.0872, 0, 0.6678], ["Al", "2a", 0.5008, 0, 0.0076], ["Al", "2a", 0.5767, 0, 0.6676], ["Al", "4b", 0.2497, 0.2528, 0.5039], ["Al", "4b", 0.3373, 0.2498, 0.1753], ["N", "2a", 0.2086, 0, 0.0022], ["N", "2a", 0.277, 0, 0.6695], ["N", "2a", 0.6919, 0, 0.0059], ["N", "2a", 0.7506, 0, 0.6437], ["N", "4b", 0.0273, 0.2674, 0.1858], ["N", "4b", 0.439, 0.2528, 0.5054]], "starting_structure": "an ordered model of a disordered alloy, made by putting other elements into a structure from the Materials Project or the Crystallography Open Database and relaxing it with the learned potential PET-OMat"}, "defect_in_r²SCAN": {"supercell_vectors_Å": [[-5.07, 6.315, 5.478], [5.07, 6.315, -5.478], [-5.1, 6.315, -5.481]], "the_16_nearest_atoms_from_the_guest_by_charge_Å": {"+1": [["N", -0.71, -1.77, -1.09], ["N", -0.71, 1.77, -1.09], ["N", -0.54, 0.0, 2.18], ["N", 2.24, 0.0, -0.03], ["N", -3.16, 0.0, -0.23], ["In", -2.65, 0.0, 1.77], ["Al", -2.57, -1.62, -1.02], ["Al", -2.58, 1.62, -1.02], ["Al", -0.04, -3.22, -0.09], ["Al", -0.04, 3.22, -0.09], ["Al", 2.66, 0.0, 1.83], ["Al", 2.63, 1.61, -0.98], ["Al", 2.63, -1.61, -0.98], ["Al", 0.02, -1.63, -2.81], ["Al", 0.02, 1.63, -2.81], ["Al", 0.03, 1.66, 2.84]], "0": [["N", -0.53, 0.0, 2.13], ["N", -0.78, -1.82, -1.02], ["N", -0.78, 1.82, -1.02], ["N", 2.25, 0.0, 0.05], ["Al", -0.03, 1.64, -2.72], ["Al", -0.03, -1.64, -2.73], ["Al", 2.6, 1.62, -0.88], ["Al", 2.6, -1.62, -0.88], ["In", -2.61, 0.0, 1.87], ["Al", -2.63, 1.62, -0.92], ["Al", -0.09, -3.22, 0.0], ["Al", -2.63, -1.62, -0.92], ["N", -3.22, 0.0, -0.13], ["Al", -0.09, 3.23, 0.0], ["Al", 2.59, 0.0, 1.93], ["Al", -0.01, -1.6, 2.88]]}}}, "notes": {"on all the methods": ["Charges from +2 to −2 were calculated, in a supercell of 64 atoms whose images lie 9.8 Å apart. There, at one mean-value k-point, away from Γ, VASP relaxed 87 defect structures with PBEsol, and then, with r²SCAN, the best at each charge that the defect held. A relaxation stops, often at its first step in the second functional, once it is predicted to gain under 4 meV more in the first or 8 meV in the second (16 after its first step), and that gain is counted. One that runs out of steps may have up to 50 meV left. The size correction (after Kumagai and Oba) uses a static permittivity of 8.3 to 9.5 by axis. Of the structures in PBEsol, 4 began from random distortions on the reported site, at a charge of 0. Where PBEsol left other forms near the best there, the lowest few were relaxed in r²SCAN too. Last, two in PBEsol began from the best structure of a nearby charge. That stage found no clearly lower state that is counted. Each of three sites of Al had its own search through the charges. The numbers here are for the site Al1, on which the defect costs least in r²SCAN, to within 0.1 eV, in mid-gap. Of the five sites that Al has, only three were calculated.", "An electron that might trap itself beside it wasn't sought.", "An element's sites are numbered in the order in which the structure lists them.", "Every value leaves out spin–orbit coupling, which in r²SCAN hardly changes the host's gap.", "The host was relaxed with its symmetry kept. On a coarser k-mesh that both codes took, VASP's gap with the supercell's PAW files differs from our DFT code's in HSE06 by −0.011 eV (−0.2%), and in DD-RSH-CAM by −0.041 eV (−0.8%). The conduction-band bottom is set by our DFT code's gap, so depths below it from VASP's cells would change by as much against VASP's own.", "DD-RSH-CAM's share of exact exchange comes from the electronic permittivity in r²SCAN, and wasn't made self-consistent. Fitted to the screening in the random-phase approximation on r²SCAN's bands, its inverse range is 1.43 Å⁻¹.", "The search can still miss a lower structure. In 91 settled defects of a random sample, twelve further random starting structures at each charge that they held lowered the least energy at some Fermi level by over 0.1 eV in 11, in r²SCAN's first supercell. The median of those falls was 0.4 eV (17% of the gap), and the largest 1.9 eV. Counting unstable charges too, 27 of 424 states fell by over 0.1 eV. This record's values include no such further random structures.", "To scale any error here, 0.1 eV is 2.2% of this crystal's gap in HSE06. The tests and other runs of ours that the methods' notes cite mostly used earlier builds of the programs."], "on r²SCAN": ["Aligned by the mean electrostatic potential, HSE06's valence-band top lies 0.63 eV below r²SCAN's, and its conduction-band bottom 0.09 eV above r²SCAN's, whose gap is 3.81 eV with the supercell's settings. Unless it is said below, a deep level stays put while those edges move, so its depth changes by that edge's shift.", "With r²SCAN, VASP also relaxed the states that are stable or nearly so in a larger supercell, of 128 atoms whose images lie 12.0 Å apart, and corrected them likewise. That changed their energies by +0.02 eV at +1 with the hole trapped and +0.06 eV at 0. The results include those changes, while the structures and the relaxation that follows a capture are the first cell's. Any other charge takes the change of the nearest one that was repeated without a trapped carrier. Counting from the valence-band top, the first cell alone gave (+1/0) at 0.29 eV.", "At the level (+1/0) the hole is localised on a single N (one with 2 Al, 1 Gd and 1 In neighbours). Its energy is taken from the orbital that it empties, in the distorted cell with that orbital filled, since r²SCAN would spread it out, and moves with the valence-band top from r²SCAN to HSE06.", "At a charge of 0, it has 4 N at 2.20 to 2.25 Å, where Al had 4 N at 1.89 to 1.92 Å. At a charge of +1 the defect has the localised hole. 40% of its orbital is on one N, with 15% on one Gd, 6% on one In and 12% in all on two more N nearby. The first N's 2 bonds to Al, of 1.84 Å, lengthen by 0.03 Å, its bond to In, of 2.10 Å, lengthens by 0.05 Å, and its bond to Gd, of 2.20 Å, lengthens by 0.05 Å.", "By these energies the crystal can't form from N₂ at 1000 K and 1 bar (−1.03 eV for N), so, of the growths that its competing phases allow, the one that needs the least of that gas is taken, whether or not it is the best. These energies put the crystal 45 meV per atom above its competing phases of other formulas, so it is taken as level with them, which narrows the chemical potentials' range or fixes them.", "The following capture's numbers are only for information, and aren't settled, since the carrier is loosely trapped, and in an earlier test in GaN such a one's emission came out 0.8 eV too low, or 23% of its gap. At a charge of +1 the defect can capture an electron from the conduction-band bottom, which frees 4.20 eV. The atoms then move, by 1.8 amu^½ Å in mass-weighted distance, and give 0.48 eV to phonons, so the emission peaks at 3.72 eV. Of that relaxation, 0.20 eV is the correction for the cell's size, mostly for the ions' polarisation beyond it. The motion and its forces are only those within the cell. By the forces that set off that motion, the phonons' mean energy is 67 meV, and so the Huang–Rhys factor is 7.1. That makes the band 0.42 eV wide at half its height in the cold, and 0.45 eV at 300 K. The two states' parabolas cross 7.3 eV up, which is the classical barrier to capture without light. Any error in HSE06's gap passes into these energies.", "The 4f electrons of Gd are held in the core, so any band edge, level or trapping that they would bring is left out.", "The levels on the other sites are only for information, and are from r²SCAN's energies in the first supercell, counted from HSE06's valence-band top. On Al5 it costs 0.09 eV more in mid-gap, and has (+1/0) at 0.30 eV. On Al4 it costs 0.48 eV more in mid-gap, and has (+1/0) at 0.42 eV.", "With the Fermi level at the valence-band top, the formation energy is 4.46 eV at a charge of +2 and 12.52 eV at −2. By these runs those charges are never stable, and in a larger cell the defect may not keep them.", "The supercell's shape and volume were held, and the strain around this Gd reaches its images, so the formation energies may be too high or too low.", "In GaN, two holes that spread as far over their neighbours as this one still came out about 0.2 eV too deep, or 6% of its gap, in the larger supercell. HSE06 often makes so wide a gap too narrow, by a few tenths of an eV or, in the widest, by over 2 eV, so levels may lie further from one edge or both than is given, and one just inside the true gap may be missed. The edges' error also passes into the formation energies of charged states, and of those with a shallow or localised carrier.", "The chemical potentials rest on energies at 0 K in r²SCAN, by our DFT code, of the elements, the host and any competing phases, each relaxed within its symmetry and searched for lower magnetic states in small cells. Those phases were picked from lists of known and predicted crystals by earlier calculations and learned potentials' estimates, so one may have been missed. Unmeasured cells that seem to be only the host with a little of the guest weren't counted.", "In our DFT code's runs too the 4f electrons of Gd were held in the core, which can put a potential that is counted from the metal some tenths of an eV off.", "Only the nearest neighbours are listed, so longer bonds may be left out."], "on HSE06": ["Our DFT code then relaxed the perfect cell and six of the defect's structures in HSE06, on the same lattice. The perfect cell's atoms moved by up to 0.01 Å, which gained 0.01 eV, and the defect's structures were given the same moves beforehand. The valence-band top and the gap of 4.54 eV are HSE06's by our DFT code for the crystal's own cell, whose atoms were relaxed likewise, but on a k-mesh and with its symmetry kept. That widened the gap by 0.01 eV.", "At each structure's end our DFT code searched for a lower electronic state, with the net spin free. The atoms were held in that search, so it can miss a state that is lower only once they have moved. For the states that count it found none more than 0.03 eV lower.", "With r²SCAN, VASP also relaxed the states that are stable or nearly so in a larger supercell, of 128 atoms whose images lie 12.0 Å apart, and corrected them likewise. That changed their energies by +0.02 eV at +1 and +0.06 eV at 0. HSE06 wasn't run in that cell, and its energies at those charges are given the same changes. Any other charge takes the change of the nearest one that was repeated without a trapped carrier. Where its own hole is spread and not trapped, that state takes the change of the one without it.", "Its levels in HSE06 aren't settled, since the study in r²SCAN, with self-interaction taken out, traps a hole on it, and the hybrid binds it less than that study does, and by under 0.6 eV if at all, starting from a structure from that study.", "Counting from the valence-band top, the study from r²SCAN's energies, in HSE06's gap of 4.53 eV on r²SCAN's structure, has (+1/0) at 0.33 eV. That study's energy at a charge of +1 isn't plain r²SCAN's, whose self-interaction tends to spread a carrier. The trapped hole's energy is taken from its orbital, as calculated in the same structure without that carrier.", "These further numbers aren't settled. By HSE06's own states, at +2, +1, 0, −1 and −2, (+1/0) lies 0.04 eV above the valence-band top. The energy of so spread a hole depends on the cell. At its one k-point, the perfect crystal's highest filled level lies 0.10 eV below the valence-band top, and the hole gains up to 0.19 eV by exchange with itself."], "on DD-RSH-CAM": ["Our DFT code then relaxed the perfect cell and six of the defect's structures in DD-RSH-CAM, on the same lattice. The perfect cell's atoms moved by up to 0.01 Å, which gained 0.01 eV, and the defect's structures were given the same moves beforehand. The valence-band top and the gap of 5.22 eV are DD-RSH-CAM's by our DFT code for the crystal's own cell, whose atoms were relaxed likewise, but on a k-mesh and with its symmetry kept. That widened the gap by 0.01 eV. DD-RSH-CAM's share of exact exchange falls from 100% at short range to 22% at long range, which is the inverse of the crystal's electronic permittivity, and is half way between at 0.3 Å.", "At each structure's end our DFT code searched for a lower electronic state, with the net spin free. The atoms were held in that search, so it can miss a state that is lower only once they have moved. For the states that count it found none more than 0.03 eV lower.", "With r²SCAN, VASP also relaxed the states that are stable or nearly so in a larger supercell, of 128 atoms whose images lie 12.0 Å apart, and corrected them likewise. That changed their energies by +0.02 eV at +1 and +0.06 eV at 0. DD-RSH-CAM wasn't run in that cell, and its energies at those charges are given the same changes. Any other charge takes the change of the nearest one that was repeated without a trapped carrier. Where its own hole is spread and not trapped, that state takes the change of the one without it.", "No negative state was found to be stable in the gap.", "Counting from the valence-band top, the study from r²SCAN's energies, in HSE06's gap of 4.5 eV, has (+1/0) at 0.33 eV. That puts (+1/0) 4.20 eV below HSE06's conduction-band bottom. That study's energy at a charge of +1 isn't plain r²SCAN's, whose self-interaction tends to spread a carrier. The trapped hole's energy is taken from its orbital, as calculated in the same structure without that carrier.", "At a charge of 0, it has 4 N at 2.20 to 2.26 Å, where Al had 4 N at 1.89 to 1.92 Å. At a charge of +1, with one unpaired electron and 61% of the atoms' spin on one N, it has 4 N at 2.19 to 2.27 Å, where Al had 4 N at 1.89 to 1.92 Å.", "The defect's own relaxation in DD-RSH-CAM gained 0.02 eV at +2, 0.14 eV at +1, 0.01 eV at 0, 0.01 eV at −1 and 0.01 eV at −2. With self-interaction taken out, the study in r²SCAN traps a hole 0.33 eV from the valence-band top, at a charge of +1. Methods can differ by half an eV or more on such a carrier, even on one structure.", "Of that relaxation, 0.20 eV is the correction for the cell's size, mostly for the ions' polarisation beyond it. The motion and its forces are only those within the cell. By the forces that set off that motion, the phonons' mean energy is 67 meV, and so the Huang–Rhys factor is 9.3. That makes the band 0.48 eV wide at half its height in the cold, and 0.52 eV at 300 K. The two states' parabolas cross 6.3 eV up, which is the classical barrier to capture without light. Any error in DD-RSH-CAM's gap passes into these energies. Stiff modes rule the phonons' mean energy, so the Huang–Rhys factor is a lower bound. This isn't the light of a transition within Gd's own d or f shells, which wasn't calculated. This hybrid's light, as it's calculated here, wasn't checked against measurement.", "The 4f electrons of Gd are held in the core, so any band edge, level or trapping that they would bring is left out.", "The levels on the other sites are only for information, and are from r²SCAN's energies in the first supercell, counted from HSE06's valence-band top. On Al5 it costs 0.09 eV more in mid-gap, and has (+1/0) at 0.30 eV. On Al4 it costs 0.48 eV more in mid-gap, and has (+1/0) at 0.42 eV.", "The search can miss holes that are trapped on separate anions, and the hybrid was given a further start for them only where its notes say so, on one choice of atoms. So a state with several holes may lie lower than any here, by some tenths of an eV or more, which would move or add levels on the valence band's side.", "Only the nearest neighbours are listed, so longer bonds may be left out."]}, "run_times": ["HSE06 single point, with a search for lower states, in our DFT code (64 atoms): 89 s on 8 vCPUs (AMD EPYC).", "HSE06 relaxation, with a search for lower states, in our DFT code, 7 runs (64 atoms): 68 to 441 s each on 8 vCPUs (AMD EPYC, Intel Xeon).", "HSE06 band edges of the host in our DFT code (16 atoms): 20 s on 16 vCPUs (AMD EPYC).", "HSE06 relaxation of the host's own cell in our DFT code (16 atoms): 82 s on 8 vCPUs (Intel Xeon).", "HSE06 band edges of the host in our DFT code (16 atoms): 69 s on 8 vCPUs (Intel Xeon).", "DD-RSH-CAM single point, with a search for lower states, in our DFT code, 2 runs (64 atoms): 108 to 201 s each on 8 vCPUs (AMD EPYC).", "DD-RSH-CAM relaxation, with a search for lower states, in our DFT code, 7 runs (64 atoms): 85 to 945 s each on 8 vCPUs (AMD EPYC, Intel Xeon).", "DD-RSH-CAM band edges of the host in our DFT code (16 atoms): 29 s on 16 vCPUs (AMD EPYC).", "DD-RSH-CAM relaxation of the host's own cell in our DFT code (16 atoms): 123 s on 8 vCPUs (Intel Xeon).", "DD-RSH-CAM band edges of the host in our DFT code (16 atoms): 55 s on 8 vCPUs (Intel Xeon).", "r²SCAN single point, with a search for lower states, in our DFT code, 3 runs (64 atoms): 17 to 38 s each on 8 vCPUs (AMD EPYC).", "r²SCAN single point of a reference in our DFT code, 2 runs (1 to 2 atoms): 3 to 4 s each on 8 vCPUs (AMD EPYC)."]}